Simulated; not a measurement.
{"formula": "YSc5N6", "space_group": "C2/m", "property": "quasiparticle band gap", "method": {"name": "G₀W₀ from r²SCAN, without phonons or spin–orbit coupling, but for the values that name the coupling", "program": "dft", "known_error": "In our tests on 44 semiconductors without heavy atoms, none an oxide, G₀W₀ from r²SCAN missed the measured band gap by 0.15 eV on average, and was more often too wide."}, "notes": ["For the gap with spin–orbit coupling, each band edge is moved as the coupling moves it in r²SCAN.", "The DFT code gives the quasiparticle levels, and our own scripts extrapolate them in plane waves and k-points and interpolate them onto a denser mesh of k-points.", "Coordinates of k are in the reciprocal axes of the conventional cell."], "values": {"band_gap_eV": 1.14, "gap_type": "indirect", "valence_top_at": "Γ", "conduction_bottom_at": "zone-boundary point k = (0, 1, 0)", "least_direct_gap_eV": 1.97, "least_direct_gap_at": "zone-boundary point k = (0.5, 0.5, −0.5)", "numerical_error_eV": 0.08, "quasiparticle_weight_at_valence_top": 0.75, "quasiparticle_weight_at_conduction_bottom": 0.78, "gap_between_the_same_states_in_r²SCAN_eV": 0.38, "gap_between_the_same_states_with_bare_exchange_eV": 8.0, "band_gap_with_spin_orbit_eV": 1.13, "least_direct_gap_with_spin_orbit_eV": 1.96}, "structure": {"cell": {"a": 5.6, "b": 9.701, "c": 5.595, "beta": 109.46}, "sites": [["Y", "2a", 0, 0, 0], ["Sc", "2d", 0, 0.5, 0.5], ["Sc", "4g", 0, 0.3337, 0], ["Sc", "4h", 0, 0.1689, 0.5], ["N", "4i", 0.2582, 0, 0.7446], ["N", "8j", 0.2434, 0.3284, 0.7453]], "relaxed_in": "r²SCAN", "starting_structure": "a calculated one from the Alexandria database"}, "ground_state": {"method": "r²SCAN", "program": "dft", "energy_above_hull_meV_per_atom": 39, "band_gap_eV": 0.38, "magnetic_order": "none"}, "notes_on_the_results": {"notes": ["On 96 k-points, with the screening and the empty bands cut off at 100 eV, G₀W₀'s gap is an unconverged 0.73 eV. Extrapolating the mesh, from 36 and 96 points, changes that by +0.04 eV. Extrapolating the basis, by runs with harder PAW files and cutoffs of up to 260 eV on a coarser mesh, and by a remainder that is fitted to higher cutoffs in small cells, changes it by +0.37 eV. The numerical error is about ±0.08 eV, mostly from the basis.", "Spin–orbit coupling changes r²SCAN's gap by under 0.02 eV."]}, "run_times": {"this_property": ["G₀W₀@r²SCAN quasiparticle energies with their ground state, 4 runs (12 atoms): from 10 s (8 k-points, 373 bands, 100 eV screening cutoff) to 25 s (36 k-points, 373 bands, 100 eV screening cutoff) on 4 vCPUs (AMD EPYC), summing to 74 s.", "G₀W₀@r²SCAN quasiparticle energies with their ground state, 2 runs (12 atoms): 18 s (8 k-points, 1,412 bands, 260 eV screening cutoff) and 21 s (96 k-points, 373 bands, 100 eV screening cutoff) on 16 vCPUs (AMD EPYC).", "r²SCAN single point with band energies (12 atoms, 180 k-points, bands at 37 k-points): 11 s on 4 vCPUs (Intel Xeon Platinum 8488C).", "r²SCAN+SOC single point with band energies (12 atoms, 5×5×5 k-mesh, with a search for the band edges over many further k-points): 46 s on 4 vCPUs (Intel Xeon 6975P-C).", "Together these used 19 vCPU-minutes."]}}